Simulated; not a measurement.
{"material": "amorphous La₀.₈Mg₀.₂O₁.₄ on 4H-SiC", "family": "amorphous insulators on GaN and silicon carbide", "design": {"channel": "4H-SiC", "host": "La", "guest": "Mg", "share": 0.2, "nitrogen": 0}, "what": "one periodic stack of amorphous La₀.₈Mg₀.₂O₁.₄ and 4H-SiC(0001), with two interfaces", "formula": "La28Mg7C120H24O61Si120", "method": "Quenched from the melt with the learned potential PET-MAD, and partly relaxed in r²SCAN with the channel's inner planes held. The barriers use this stack's line-up, HSE06 edges for the channel, and dielectric-dependent PBE0 edges for the vibrating glass. The channel is two mirrored halves, whose backs are capped with hydrogen and face each other across a gap.", "check_against_measurements": {"summary": "Barriers for holes were compared with 18 photoemission values from three groups, mostly of simple oxides on GaN. A change of insulator within one group's values was 0.63 eV off, against 1.03 eV for predicting no change, but among the metal oxides alone it was hardly better than predicting no change. Barriers for electrons failed the same check (1.6 eV off, no better than no change), and oxynitrides, the interface's own dipole and the other properties are unchecked.", "properties": {"barrier for holes": {"bar": "missed, with an error in a change of 0.63 eV, where 0.5 was allowed and predicting no change gives 1.03", "least_change_taken_as_resolved": "0.65 eV"}}, "failed": {"barrier for electrons": "an error in a change of 1.63 eV, against a bar of 0.50 and 1.60 for predicting no change"}}, "known_limit": "Against 12 measured cases on GaN and SiC, ten of this method's conduction edges were within about 0.8 eV, as often high as low. MgO's was about 3 eV too low, and that of an oxide of Al and Ti 1.5 eV too high. So a change in the barrier for electrons between insulators was no better than predicting none.", "caveats": ["By our own rule, a cell is partly crystallised if its cations' strongest Bragg peak is over half a perfect crystal's. Glassy ones have 0.15 to 0.4 of it, and some lie between.", "The hybrid's gaps of these glasses can miss those of real films by about 2 eV either way. Silica's is 9.9 eV against a measured 8.9 (Afanas'ev and Stesmans, 2000), and MgO's barriers on GaN are 2.3 eV for holes and 0.1 for electrons, against a measured 1.2 and 2.8 (Supardan and colleagues, 2019)."], "quench_ps": 13.8, "partly_crystallised": false, "strongest_bragg_peak_of_the_cations": 0.317, "barriers_ev": {"electrons": -0.621, "holes": 2.676}, "r2scan_gap_at_one_k_point_ev": 1.539, "largest_force_left_ev_angstrom": 0.133, "structure_from_learned_potential": {"lattice_angstrom": [[9.228, 5.328, 0.0], [-9.228, 5.328, 0.0], [0.0, 0.0, 45.656]], "sites_fractional": [["Si", 0.9999, 0.4998, 0.6002], ["Si", 0.1595, 0.8289, 0.6005], ["Si", 0.9958, 0.9958, 0.5989], ["Si", 0.1682, 0.3308, 0.6012], ["Si", 0.3285, 0.6665, 0.601], ["Si", 0.3278, 0.1592, 0.6019], ["Si", 0.4986, 0.5026, 0.601], ["Si", 0.6666, 0.8347, 0.6002], ["Si", 0.5028, 0.0003, 0.6014], ["Si", 0.6698, 0.3344, 0.6021], ["Si", 0.8292, 0.6657, 0.5993], ["Si", 0.8394, 0.1687, 0.6006], ["C", 0.1646, 0.666, 0.5864], ["C", 0.3323, 0.9967, 0.5876], ["C", 0.1655, 0.1638, 0.5869], ["C", 0.3317, 0.5, 0.5872], ["C", 0.4984, 0.8323, 0.5872], ["C", 0.4981, 0.3314, 0.589], ["C", 0.6636, 0.6665, 0.586], ["C", 0.8318, 0.9997, 0.586], ["C", 0.6691, 0.168, 0.5877], ["C", 0.8323, 0.4992, 0.5868], ["C", 0.9968, 0.8308, 0.5856], ["C", 0.0037, 0.3348, 0.5867], ["Si", 0.1664, 0.6666, 0.5451], ["Si", 0.3332, 0.9995, 0.5457], ["Si", 0.1667, 0.1664, 0.5453], ["Si", 0.3329, 0.5001, 0.5455], ["Si", 0.4995, 0.8331, 0.5455], ["Si", 0.4996, 0.3328, 0.5461], ["Si", 0.6658, 0.6666, 0.545], ["Si", 0.8328, 0.9999, 0.5449], ["Si", 0.6671, 0.1671, 0.5457], ["Si", 0.8329, 0.4995, 0.5453], ["Si", 0.9995, 0.8328, 0.5447], ["Si", 0.0009, 0.3337, 0.5453], ["C", 0.1667, 0.5, 0.5314], ["C", 0.3333, 0.8333, 0.5314], ["C", 0.1667, 1.0, 0.5314], ["C", 0.3333, 0.3333, 0.5314], ["C", 0.5, 0.6667, 0.5314], ["C", 0.5, 0.1667, 0.5314], ["C", 0.6667, 0.5, 0.5314], ["C", 0.8333, 0.8333, 0.5314], ["C", 0.6667, 1.0, 0.5314], ["C", 0.8333, 0.3333, 0.5314], ["C", 0.0, 0.6667, 0.5314], ["C", 0.0, 0.1667, 0.5314], ["Si", 0.1667, 0.5, 0.4899], ["Si", 0.3333, 0.8333, 0.4899], ["Si", 0.1667, 1.0, 0.4899], ["Si", 0.3333, 0.3333, 0.4899], ["Si", 0.5, 0.6667, 0.4899], ["Si", 0.5, 0.1667, 0.4899], ["Si", 0.6667, 0.5, 0.4899], ["Si", 0.8333, 0.8333, 0.4899], ["Si", 0.6667, 1.0, 0.4899], ["Si", 0.8333, 0.3333, 0.4899], ["Si", 0.0, 0.6667, 0.4899], ["Si", 0.0, 0.1667, 0.4899], ["C", 0.1667, 0.6667, 0.4761], ["C", 0.3333, 0.0, 0.4761], ["C", 0.1667, 0.1667, 0.4761], ["C", 0.3333, 0.5, 0.4761], ["C", 0.5, 0.8333, 0.4761], ["C", 0.5, 0.3333, 0.4761], ["C", 0.6667, 0.6667, 0.4761], ["C", 0.8333, 0.0, 0.4761], ["C", 0.6667, 0.1667, 0.4761], ["C", 0.8333, 0.5, 0.4761], ["C", 0.0, 0.8333, 0.4761], ["C", 0.0, 0.3333, 0.4761], ["Si", 0.1667, 0.6667, 0.4348], ["Si", 0.3333, 0.0, 0.4348], ["Si", 0.1667, 0.1667, 0.4348], ["Si", 0.3333, 0.5, 0.4348], ["Si", 0.5, 0.8333, 0.4348], ["Si", 0.5, 0.3333, 0.4348], ["Si", 0.6667, 0.6667, 0.4348], ["Si", 0.8333, 0.0, 0.4348], ["Si", 0.6667, 0.1667, 0.4348], ["Si", 0.8333, 0.5, 0.4348], ["Si", 0.0, 0.8333, 0.4348], ["Si", 0.0, 0.3333, 0.4348], ["C", 1.0, 0.5, 0.4211], ["C", 0.1667, 0.8333, 0.4211], ["C", 0.0, 0.0, 0.4211], ["C", 0.1667, 0.3333, 0.4211], ["C", 0.3333, 0.6667, 0.4211], ["C", 0.3333, 0.1667, 0.4211], ["C", 0.5, 0.5, 0.4211], ["C", 0.6667, 0.8333, 0.4211], ["C", 0.5, 1.0, 0.4211], ["C", 0.6667, 0.3333, 0.4211], ["C", 0.8333, 0.6667, 0.4211], ["C", 0.8333, 0.1667, 0.4211], ["Si", 1.0, 0.5, 0.3796], ["Si", 0.1667, 0.8333, 0.3796], ["Si", 0.0, 0.0, 0.3796], ["Si", 0.1667, 0.3333, 0.3796], ["Si", 0.3333, 0.6667, 0.3796], ["Si", 0.3333, 0.1667, 0.3796], ["Si", 0.5, 0.5, 0.3796], ["Si", 0.6667, 0.8333, 0.3796], ["Si", 0.5, 1.0, 0.3796], ["Si", 0.6667, 0.3333, 0.3796], ["Si", 0.8333, 0.6667, 0.3796], ["Si", 0.8333, 0.1667, 0.3796], ["C", 0.1667, 0.6667, 0.3658], ["C", 0.3333, 0.0, 0.3658], ["C", 0.1667, 0.1667, 0.3658], ["C", 0.3333, 0.5, 0.3658], ["C", 0.5, 0.8333, 0.3658], ["C", 0.5, 0.3333, 0.3658], ["C", 0.6667, 0.6667, 0.3658], ["C", 0.8333, 0.0, 0.3658], ["C", 0.6667, 0.1667, 0.3658], ["C", 0.8333, 0.5, 0.3658], ["C", 0.0, 0.8333, 0.3658], ["C", 0.0, 0.3333, 0.3658], ["H", 0.1667, 0.6667, 0.3424], ["H", 0.3333, 0.0, 0.3424], ["H", 0.1667, 0.1667, 0.3424], ["H", 0.3333, 0.5, 0.3424], ["H", 0.5, 0.8333, 0.3424], ["H", 0.5, 0.3333, 0.3424], ["H", 0.6667, 0.6667, 0.3424], ["H", 0.8333, 0.0, 0.3424], ["H", 0.6667, 0.1667, 0.3424], ["H", 0.8333, 0.5, 0.3424], ["H", 0.0, 0.8333, 0.3424], ["H", 0.0, 0.3333, 0.3424], ["Si", 0.0035, 0.5009, 0.9982], ["Si", 0.1671, 0.8385, 0.0006], ["Si", 0.9947, 0.9961, 0.9998], ["Si", 0.1665, 0.3314, 0.9992], ["Si", 0.3354, 0.6702, 0.9995], ["Si", 0.3343, 0.1679, 0.0005], ["Si", 0.5037, 0.5003, 0.9988], ["Si", 0.6669, 0.8313, 0.999], ["Si", 0.4973, 0.0017, 0.0008], ["Si", 0.675, 0.3328, 0.0009], ["Si", 0.836, 0.6637, 0.0004], ["Si", 0.8309, 0.1625, 0.0002], ["C", 0.1678, 0.6688, 0.0129], ["C", 0.3326, 0.002, 0.0147], ["C", 0.1648, 0.1652, 0.0132], ["C", 0.3347, 0.5001, 0.0124], ["C", 0.5012, 0.8342, 0.0133], ["C", 0.5041, 0.3346, 0.0131], ["C", 0.6677, 0.6656, 0.0132], ["C", 0.831, 0.9974, 0.0139], ["C", 0.667, 0.1641, 0.0146], ["C", 0.839, 0.5, 0.0142], ["C", 0.9993, 0.8332, 0.0142], ["C", 0.0002, 0.3324, 0.0126], ["Si", 0.1665, 0.6668, 0.0547], ["Si", 0.3331, 0.0004, 0.0556], ["Si", 0.166, 0.1664, 0.0549], ["Si", 0.3337, 0.5, 0.0546], ["Si", 0.5003, 0.8334, 0.0549], ["Si", 0.5009, 0.3339, 0.0548], ["Si", 0.6666, 0.6664, 0.0548], ["Si", 0.8326, 0.9993, 0.0551], ["Si", 0.6668, 0.1661, 0.0555], ["Si", 0.8349, 0.5001, 0.0552], ["Si", 0.9998, 0.8334, 0.0552], ["Si", 1.0, 0.3334, 0.0546], ["C", 0.1667, 0.5, 0.0688], ["C", 0.3333, 0.8333, 0.0688], ["C", 0.1667, 1.0, 0.0688], ["C", 0.3333, 0.3333, 0.0688], ["C", 0.5, 0.6667, 0.0688], ["C", 0.5, 0.1667, 0.0688], ["C", 0.6667, 0.5, 0.0688], ["C", 0.8333, 0.8333, 0.0688], ["C", 0.6667, 1.0, 0.0688], ["C", 0.8333, 0.3333, 0.0688], ["C", 0.0, 0.6667, 0.0688], ["C", 0.0, 0.1667, 0.0688], ["Si", 0.1667, 0.5, 0.1103], ["Si", 0.3333, 0.8333, 0.1103], ["Si", 0.1667, 1.0, 0.1103], ["Si", 0.3333, 0.3333, 0.1103], ["Si", 0.5, 0.6667, 0.1103], ["Si", 0.5, 0.1667, 0.1103], ["Si", 0.6667, 0.5, 0.1103], ["Si", 0.8333, 0.8333, 0.1103], ["Si", 0.6667, 1.0, 0.1103], ["Si", 0.8333, 0.3333, 0.1103], ["Si", 0.0, 0.6667, 0.1103], ["Si", 0.0, 0.1667, 0.1103], ["C", 0.1667, 0.6667, 0.1241], ["C", 0.3333, 0.0, 0.1241], ["C", 0.1667, 0.1667, 0.1241], ["C", 0.3333, 0.5, 0.1241], ["C", 0.5, 0.8333, 0.1241], ["C", 0.5, 0.3333, 0.1241], ["C", 0.6667, 0.6667, 0.1241], ["C", 0.8333, 0.0, 0.1241], ["C", 0.6667, 0.1667, 0.1241], ["C", 0.8333, 0.5, 0.1241], ["C", 0.0, 0.8333, 0.1241], ["C", 0.0, 0.3333, 0.1241], ["Si", 0.1667, 0.6667, 0.1655], ["Si", 0.3333, 0.0, 0.1655], ["Si", 0.1667, 0.1667, 0.1655], ["Si", 0.3333, 0.5, 0.1655], ["Si", 0.5, 0.8333, 0.1655], ["Si", 0.5, 0.3333, 0.1655], ["Si", 0.6667, 0.6667, 0.1655], ["Si", 0.8333, 0.0, 0.1655], ["Si", 0.6667, 0.1667, 0.1655], ["Si", 0.8333, 0.5, 0.1655], ["Si", 0.0, 0.8333, 0.1655], ["Si", 0.0, 0.3333, 0.1655], ["C", 1.0, 0.5, 0.1791], ["C", 0.1667, 0.8333, 0.1791], ["C", 0.0, 0.0, 0.1791], ["C", 0.1667, 0.3333, 0.1791], ["C", 0.3333, 0.6667, 0.1791], ["C", 0.3333, 0.1667, 0.1791], ["C", 0.5, 0.5, 0.1791], ["C", 0.6667, 0.8333, 0.1791], ["C", 0.5, 1.0, 0.1791], ["C", 0.6667, 0.3333, 0.1791], ["C", 0.8333, 0.6667, 0.1791], ["C", 0.8333, 0.1667, 0.1791], ["Si", 1.0, 0.5, 0.2206], ["Si", 0.1667, 0.8333, 0.2206], ["Si", 0.0, 0.0, 0.2206], ["Si", 0.1667, 0.3333, 0.2206], ["Si", 0.3333, 0.6667, 0.2206], ["Si", 0.3333, 0.1667, 0.2206], ["Si", 0.5, 0.5, 0.2206], ["Si", 0.6667, 0.8333, 0.2206], ["Si", 0.5, 1.0, 0.2206], ["Si", 0.6667, 0.3333, 0.2206], ["Si", 0.8333, 0.6667, 0.2206], ["Si", 0.8333, 0.1667, 0.2206], ["C", 0.1667, 0.6667, 0.2344], ["C", 0.3333, 0.0, 0.2344], ["C", 0.1667, 0.1667, 0.2344], ["C", 0.3333, 0.5, 0.2344], ["C", 0.5, 0.8333, 0.2344], ["C", 0.5, 0.3333, 0.2344], ["C", 0.6667, 0.6667, 0.2344], ["C", 0.8333, 0.0, 0.2344], ["C", 0.6667, 0.1667, 0.2344], ["C", 0.8333, 0.5, 0.2344], ["C", 0.0, 0.8333, 0.2344], ["C", 0.0, 0.3333, 0.2344], ["H", 0.1667, 0.6667, 0.2578], ["H", 0.3333, 0.0, 0.2578], ["H", 0.1667, 0.1667, 0.2578], ["H", 0.3333, 0.5, 0.2578], ["H", 0.5, 0.8333, 0.2578], ["H", 0.5, 0.3333, 0.2578], ["H", 0.6667, 0.6667, 0.2578], ["H", 0.8333, 0.0, 0.2578], ["H", 0.6667, 0.1667, 0.2578], ["H", 0.8333, 0.5, 0.2578], ["H", 0.0, 0.8333, 0.2578], ["H", 0.0, 0.3333, 0.2578], ["La", 0.1539, 0.0405, 0.9306], ["La", 0.0896, 0.4675, 0.8258], ["O", 0.8895, 0.4118, 0.7978], ["O", 0.9523, 0.5883, 0.8453], ["O", 0.6648, 0.8353, 0.8939], ["Mg", 0.3621, 0.7307, 0.7236], ["O", 0.8198, 0.6687, 0.6349], ["La", 0.689, 0.7494, 0.7236], ["O", 0.8391, 0.6555, 0.9651], ["O", 0.6446, 0.0198, 0.8399], ["O", 0.812, 0.9869, 0.6982], ["O", 0.0405, 0.8142, 0.9037], ["O", 0.3994, 0.8654, 0.9017], ["O", 0.676, 0.2731, 0.7515], ["O", 0.5159, 0.1419, 0.6921], ["O", 0.6791, 0.3431, 0.6388], ["O", 0.6668, 0.5162, 0.9005], ["O", 0.2248, 0.0432, 0.7025], ["La", 0.1059, 0.1237, 0.6723], ["La", 0.4068, 0.5038, 0.7824], ["O", 0.2669, 0.5131, 0.9048], ["La", 0.9809, 0.3024, 0.9307], ["La", 0.7812, 0.7363, 0.9272], ["O", 0.6942, 0.3296, 0.9659], ["O", 0.0879, 0.274, 0.7091], ["La", 0.4982, 0.3324, 0.6673], ["O", 0.4872, 0.7103, 0.6957], ["La", 0.618, 0.9786, 0.932], ["O", 0.1761, 0.3239, 0.6374], ["O", 0.8894, 0.3726, 0.6953], ["O", 0.5017, 0.4985, 0.9621], ["O", 0.6442, 0.5613, 0.7685], ["La", 0.7228, 0.1336, 0.6746], ["La", 0.4306, 0.6976, 0.8714], ["O", 0.9132, 0.174, 0.7676], ["O", 0.5755, 0.2794, 0.836], ["O", 0.4721, 0.7222, 0.7591], ["La", 0.317, 0.914, 0.6689], ["La", 0.4637, 0.0491, 0.8639], ["O", 0.9817, 0.987, 0.9641], ["O", 0.3294, 0.8862, 0.7396], ["La", 0.3245, 0.8114, 0.7887], ["O", 0.4978, 0.5139, 0.6372], ["La", 0.0562, 0.0659, 0.7945], ["Mg", 0.8294, 0.8328, 0.6565], ["Mg", 0.3375, 0.5081, 0.9454], ["O", 0.1695, 0.8535, 0.9646], ["La", 0.8635, 0.6252, 0.7954], ["La", 0.4288, 0.1334, 0.7393], ["La", 0.8818, 0.5679, 0.6723], ["O", 0.0377, 0.2225, 0.8347], ["La", 0.7137, 0.1708, 0.7942], ["O", 0.9145, 0.8869, 0.8321], ["La", 0.1363, 0.4676, 0.6713], ["O", 0.169, 0.3341, 0.9625], ["O", 0.6444, 0.5015, 0.7028], ["O", 0.827, 0.1537, 0.964], ["O", 0.4581, 0.0597, 0.7904], ["O", 0.3153, 0.1446, 0.6384], ["La", 0.9814, 0.4061, 0.7443], ["O", 0.1001, 0.8181, 0.7914], ["Mg", 0.4963, 0.6836, 0.6545], ["O", 0.715, 0.2119, 0.8983], ["O", 0.313, 0.2424, 0.7791], ["O", 0.2494, 0.0886, 0.8377], ["La", 0.1811, 0.7122, 0.9309], ["O", 0.9102, 0.5877, 0.7469], ["O", 0.17, 0.6642, 0.7017], ["O", 0.6675, 0.8284, 0.9629], ["O", 0.9845, 0.9833, 0.6346], ["O", 0.2956, 0.7848, 0.8426], ["O", 0.4875, 0.0062, 0.9654], ["O", 0.335, 0.1729, 0.9647], ["O", 0.3358, 0.6724, 0.9632], ["O", 0.1903, 0.5302, 0.7809], ["La", 0.5377, 0.3182, 0.9344], ["La", 0.7496, 0.4147, 0.8691], ["O", 0.0177, 0.5022, 0.9616], ["O", 0.9013, 0.7827, 0.6928], ["O", 0.3423, 0.4977, 0.8356], ["La", 0.0907, 0.8364, 0.8522], ["La", 0.8386, 0.0189, 0.8616], ["La", 0.2482, 0.277, 0.8661], ["O", 0.8597, 0.1755, 0.6359], ["O", 0.0397, 0.1535, 0.8987], ["O", 0.0014, 0.5023, 0.6361], ["O", 0.5117, 0.0026, 0.6374], ["La", 0.0735, 0.8253, 0.7309], ["O", 0.3235, 0.6667, 0.6373], ["O", 0.6688, 0.834, 0.6365], ["O", 0.1442, 0.8196, 0.6361], ["Mg", 0.9398, 0.0926, 0.7309], ["Mg", 0.4071, 0.1901, 0.8091], ["Mg", 0.7035, 0.4596, 0.7394], ["O", 0.3622, 0.1742, 0.8965], ["O", 0.9402, 0.9276, 0.7522]]}, "structure_after_r2scan": {"lattice_angstrom": [[9.228, 5.328, 0.0], [-9.228, 5.328, 0.0], [0.0, 0.0, 45.656]], "sites_fractional": [["Si", 0.0001, 0.4999, 0.6004], ["Si", 0.1593, 0.8291, 0.6005], ["Si", 0.9972, 0.9975, 0.5982], ["Si", 0.1678, 0.3327, 0.601], ["Si", 0.3281, 0.667, 0.6001], ["Si", 0.329, 0.1617, 0.6019], ["Si", 0.4982, 0.504, 0.6001], ["Si", 0.6665, 0.8349, 0.5997], ["Si", 0.5035, 0.0008, 0.6014], ["Si", 0.6708, 0.3339, 0.6015], ["Si", 0.8292, 0.6644, 0.5987], ["Si", 0.8385, 0.1672, 0.6007], ["C", 0.1639, 0.6664, 0.5862], ["C", 0.3324, 0.9977, 0.588], ["C", 0.1666, 0.1658, 0.5869], ["C", 0.3312, 0.5005, 0.5866], ["C", 0.4985, 0.8329, 0.5869], ["C", 0.4992, 0.3327, 0.5889], ["C", 0.6645, 0.6671, 0.5857], ["C", 0.832, 0.9997, 0.5857], ["C", 0.6691, 0.1674, 0.5874], ["C", 0.8331, 0.4991, 0.5866], ["C", 0.997, 0.8311, 0.5855], ["C", 0.0025, 0.3345, 0.5868], ["Si", 0.1661, 0.6665, 0.5451], ["Si", 0.3331, 0.9995, 0.5459], ["Si", 0.1669, 0.1668, 0.5453], ["Si", 0.3326, 0.5, 0.5453], ["Si", 0.4997, 0.8332, 0.5454], ["Si", 0.4997, 0.3329, 0.546], ["Si", 0.6661, 0.6668, 0.5448], ["Si", 0.8326, 0.9998, 0.5448], ["Si", 0.6672, 0.1669, 0.5457], ["Si", 0.8333, 0.4995, 0.5452], ["Si", 0.9995, 0.8327, 0.5447], ["Si", 0.0007, 0.3337, 0.5454], ["C", 0.1667, 0.5, 0.5314], ["C", 0.3333, 0.8333, 0.5314], ["C", 0.1667, 1.0, 0.5314], ["C", 0.3333, 0.3333, 0.5314], ["C", 0.5, 0.6667, 0.5314], ["C", 0.5, 0.1667, 0.5314], ["C", 0.6667, 0.5, 0.5314], ["C", 0.8333, 0.8333, 0.5314], ["C", 0.6667, 1.0, 0.5314], ["C", 0.8333, 0.3333, 0.5314], ["C", 0.0, 0.6667, 0.5314], ["C", 0.0, 0.1667, 0.5314], ["Si", 0.1667, 0.5, 0.4899], ["Si", 0.3333, 0.8333, 0.4899], ["Si", 0.1667, 1.0, 0.4899], ["Si", 0.3333, 0.3333, 0.4899], ["Si", 0.5, 0.6667, 0.4899], ["Si", 0.5, 0.1667, 0.4899], ["Si", 0.6667, 0.5, 0.4899], ["Si", 0.8333, 0.8333, 0.4899], ["Si", 0.6667, 1.0, 0.4899], ["Si", 0.8333, 0.3333, 0.4899], ["Si", 0.0, 0.6667, 0.4899], ["Si", 0.0, 0.1667, 0.4899], ["C", 0.1667, 0.6667, 0.4761], ["C", 0.3333, 0.0, 0.4761], ["C", 0.1667, 0.1667, 0.4761], ["C", 0.3333, 0.5, 0.4761], ["C", 0.5, 0.8333, 0.4761], ["C", 0.5, 0.3333, 0.4761], ["C", 0.6667, 0.6667, 0.4761], ["C", 0.8333, 0.0, 0.4761], ["C", 0.6667, 0.1667, 0.4761], ["C", 0.8333, 0.5, 0.4761], ["C", 0.0, 0.8333, 0.4761], ["C", 0.0, 0.3333, 0.4761], ["Si", 0.1667, 0.6667, 0.4348], ["Si", 0.3333, 0.0, 0.4348], ["Si", 0.1667, 0.1667, 0.4348], ["Si", 0.3333, 0.5, 0.4348], ["Si", 0.5, 0.8333, 0.4348], ["Si", 0.5, 0.3333, 0.4348], ["Si", 0.6667, 0.6667, 0.4348], ["Si", 0.8333, 0.0, 0.4348], ["Si", 0.6667, 0.1667, 0.4348], ["Si", 0.8333, 0.5, 0.4348], ["Si", 0.0, 0.8333, 0.4348], ["Si", 0.0, 0.3333, 0.4348], ["C", 1.0, 0.5, 0.4211], ["C", 0.1667, 0.8333, 0.4211], ["C", 0.0, 0.0, 0.4211], ["C", 0.1667, 0.3333, 0.4211], ["C", 0.3333, 0.6667, 0.4211], ["C", 0.3333, 0.1667, 0.4211], ["C", 0.5, 0.5, 0.4211], ["C", 0.6667, 0.8333, 0.4211], ["C", 0.5, 1.0, 0.4211], ["C", 0.6667, 0.3333, 0.4211], ["C", 0.8333, 0.6667, 0.4211], ["C", 0.8333, 0.1667, 0.4211], ["Si", 1.0, 0.5, 0.3796], ["Si", 0.1667, 0.8333, 0.3796], ["Si", 0.0, 0.0, 0.3796], ["Si", 0.1667, 0.3333, 0.3796], ["Si", 0.3333, 0.6667, 0.3796], ["Si", 0.3333, 0.1667, 0.3796], ["Si", 0.5, 0.5, 0.3796], ["Si", 0.6667, 0.8333, 0.3796], ["Si", 0.5, 1.0, 0.3796], ["Si", 0.6667, 0.3333, 0.3796], ["Si", 0.8333, 0.6667, 0.3796], ["Si", 0.8333, 0.1667, 0.3796], ["C", 0.1667, 0.6667, 0.3658], ["C", 0.3333, 0.0, 0.3658], ["C", 0.1667, 0.1667, 0.3658], ["C", 0.3333, 0.5, 0.3658], ["C", 0.5, 0.8333, 0.3658], ["C", 0.5, 0.3333, 0.3658], ["C", 0.6667, 0.6667, 0.3658], ["C", 0.8333, 0.0, 0.3658], ["C", 0.6667, 0.1667, 0.3658], ["C", 0.8333, 0.5, 0.3658], ["C", 0.0, 0.8333, 0.3658], ["C", 0.0, 0.3333, 0.3658], ["H", 0.1667, 0.6667, 0.3424], ["H", 0.3333, 0.0, 0.3424], ["H", 0.1667, 0.1667, 0.3424], ["H", 0.3333, 0.5, 0.3424], ["H", 0.5, 0.8333, 0.3424], ["H", 0.5, 0.3333, 0.3424], ["H", 0.6667, 0.6667, 0.3424], ["H", 0.8333, 0.0, 0.3424], ["H", 0.6667, 0.1667, 0.3424], ["H", 0.8333, 0.5, 0.3424], ["H", 0.0, 0.8333, 0.3424], ["H", 0.0, 0.3333, 0.3424], ["Si", 0.0047, 0.5051, 0.998], ["Si", 0.1656, 0.8406, 0.0011], ["Si", 0.9947, 0.9953, 0.9993], ["Si", 0.1677, 0.332, 0.9989], ["Si", 0.3348, 0.6703, 0.0001], ["Si", 0.3391, 0.1707, 0.0005], ["Si", 0.5013, 0.5034, 0.0002], ["Si", 0.6671, 0.8334, 0.9991], ["Si", 0.494, 0.9969, 0.0007], ["Si", 0.6745, 0.3296, 0.0004], ["Si", 0.83, 0.6607, 1.0], ["Si", 0.8331, 0.1643, 0.0004], ["C", 0.1682, 0.6714, 0.013], ["C", 0.333, 0.0031, 0.0148], ["C", 0.1663, 0.1651, 0.0124], ["C", 0.3323, 0.5001, 0.0131], ["C", 0.501, 0.8332, 0.0137], ["C", 0.5064, 0.3374, 0.0132], ["C", 0.6667, 0.6676, 0.0136], ["C", 0.8328, 0.9992, 0.0138], ["C", 0.6657, 0.1615, 0.0142], ["C", 0.8373, 0.499, 0.0136], ["C", 0.9955, 0.8308, 0.0138], ["C", 0.0015, 0.3349, 0.0122], ["Si", 0.1665, 0.6673, 0.0548], ["Si", 0.3332, 0.0006, 0.0556], ["Si", 0.1661, 0.1661, 0.0546], ["Si", 0.3329, 0.4999, 0.0549], ["Si", 0.5004, 0.8332, 0.0551], ["Si", 0.5016, 0.3343, 0.0549], ["Si", 0.6666, 0.667, 0.055], ["Si", 0.8329, 0.9994, 0.055], ["Si", 0.6663, 0.1653, 0.0553], ["Si", 0.8345, 0.4999, 0.0549], ["Si", 0.9987, 0.8327, 0.0551], ["Si", 0.0003, 0.3338, 0.0545], ["C", 0.1667, 0.5, 0.0688], ["C", 0.3333, 0.8333, 0.0688], ["C", 0.1667, 1.0, 0.0688], ["C", 0.3333, 0.3333, 0.0688], ["C", 0.5, 0.6667, 0.0688], ["C", 0.5, 0.1667, 0.0688], ["C", 0.6667, 0.5, 0.0688], ["C", 0.8333, 0.8333, 0.0688], ["C", 0.6667, 1.0, 0.0688], ["C", 0.8333, 0.3333, 0.0688], ["C", 0.0, 0.6667, 0.0688], ["C", 0.0, 0.1667, 0.0688], ["Si", 0.1667, 0.5, 0.1103], ["Si", 0.3333, 0.8333, 0.1103], ["Si", 0.1667, 1.0, 0.1103], ["Si", 0.3333, 0.3333, 0.1103], ["Si", 0.5, 0.6667, 0.1103], ["Si", 0.5, 0.1667, 0.1103], ["Si", 0.6667, 0.5, 0.1103], ["Si", 0.8333, 0.8333, 0.1103], ["Si", 0.6667, 1.0, 0.1103], ["Si", 0.8333, 0.3333, 0.1103], ["Si", 0.0, 0.6667, 0.1103], ["Si", 0.0, 0.1667, 0.1103], ["C", 0.1667, 0.6667, 0.1241], ["C", 0.3333, 0.0, 0.1241], ["C", 0.1667, 0.1667, 0.1241], ["C", 0.3333, 0.5, 0.1241], ["C", 0.5, 0.8333, 0.1241], ["C", 0.5, 0.3333, 0.1241], ["C", 0.6667, 0.6667, 0.1241], ["C", 0.8333, 0.0, 0.1241], ["C", 0.6667, 0.1667, 0.1241], ["C", 0.8333, 0.5, 0.1241], ["C", 0.0, 0.8333, 0.1241], ["C", 0.0, 0.3333, 0.1241], ["Si", 0.1667, 0.6667, 0.1655], ["Si", 0.3333, 0.0, 0.1655], ["Si", 0.1667, 0.1667, 0.1655], ["Si", 0.3333, 0.5, 0.1655], ["Si", 0.5, 0.8333, 0.1655], ["Si", 0.5, 0.3333, 0.1655], ["Si", 0.6667, 0.6667, 0.1655], ["Si", 0.8333, 0.0, 0.1655], ["Si", 0.6667, 0.1667, 0.1655], ["Si", 0.8333, 0.5, 0.1655], ["Si", 0.0, 0.8333, 0.1655], ["Si", 0.0, 0.3333, 0.1655], ["C", 1.0, 0.5, 0.1791], ["C", 0.1667, 0.8333, 0.1791], ["C", 0.0, 0.0, 0.1791], ["C", 0.1667, 0.3333, 0.1791], ["C", 0.3333, 0.6667, 0.1791], ["C", 0.3333, 0.1667, 0.1791], ["C", 0.5, 0.5, 0.1791], ["C", 0.6667, 0.8333, 0.1791], ["C", 0.5, 1.0, 0.1791], ["C", 0.6667, 0.3333, 0.1791], ["C", 0.8333, 0.6667, 0.1791], ["C", 0.8333, 0.1667, 0.1791], ["Si", 1.0, 0.5, 0.2206], ["Si", 0.1667, 0.8333, 0.2206], ["Si", 0.0, 0.0, 0.2206], ["Si", 0.1667, 0.3333, 0.2206], ["Si", 0.3333, 0.6667, 0.2206], ["Si", 0.3333, 0.1667, 0.2206], ["Si", 0.5, 0.5, 0.2206], ["Si", 0.6667, 0.8333, 0.2206], ["Si", 0.5, 1.0, 0.2206], ["Si", 0.6667, 0.3333, 0.2206], ["Si", 0.8333, 0.6667, 0.2206], ["Si", 0.8333, 0.1667, 0.2206], ["C", 0.1667, 0.6667, 0.2344], ["C", 0.3333, 0.0, 0.2344], ["C", 0.1667, 0.1667, 0.2344], ["C", 0.3333, 0.5, 0.2344], ["C", 0.5, 0.8333, 0.2344], ["C", 0.5, 0.3333, 0.2344], ["C", 0.6667, 0.6667, 0.2344], ["C", 0.8333, 0.0, 0.2344], ["C", 0.6667, 0.1667, 0.2344], ["C", 0.8333, 0.5, 0.2344], ["C", 0.0, 0.8333, 0.2344], ["C", 0.0, 0.3333, 0.2344], ["H", 0.1667, 0.6667, 0.2578], ["H", 0.3333, 0.0, 0.2578], ["H", 0.1667, 0.1667, 0.2578], ["H", 0.3333, 0.5, 0.2578], ["H", 0.5, 0.8333, 0.2578], ["H", 0.5, 0.3333, 0.2578], ["H", 0.6667, 0.6667, 0.2578], ["H", 0.8333, 0.0, 0.2578], ["H", 0.6667, 0.1667, 0.2578], ["H", 0.8333, 0.5, 0.2578], ["H", 0.0, 0.8333, 0.2578], ["H", 0.0, 0.3333, 0.2578], ["La", 0.1743, 0.0767, 0.932], ["La", 0.1014, 0.5041, 0.8257], ["O", 0.8943, 0.4403, 0.7986], ["O", 0.9572, 0.6125, 0.8465], ["O", 0.688, 0.8676, 0.8951], ["Mg", 0.3544, 0.744, 0.7226], ["O", 0.8178, 0.6633, 0.6345], ["La", 0.67, 0.7605, 0.723], ["O", 0.8142, 0.6415, 0.9645], ["O", 0.6369, 0.0282, 0.8406], ["O", 0.7518, 0.9954, 0.7084], ["O", 0.0722, 0.8549, 0.9041], ["O", 0.4189, 0.894, 0.901], ["O", 0.6865, 0.2995, 0.7516], ["O", 0.5218, 0.158, 0.6921], ["O", 0.6819, 0.34, 0.638], ["O", 0.7024, 0.5522, 0.9004], ["O", 0.235, 0.0676, 0.7034], ["La", 0.1068, 0.1291, 0.6715], ["La", 0.4103, 0.5252, 0.7824], ["O", 0.2975, 0.5312, 0.9025], ["La", 0.9839, 0.3214, 0.9315], ["La", 0.8129, 0.7745, 0.9283], ["O", 0.69, 0.3158, 0.9651], ["O", 0.0665, 0.2699, 0.7071], ["La", 0.5147, 0.3527, 0.6657], ["O", 0.4517, 0.6792, 0.6951], ["La", 0.6317, 0.9985, 0.9336], ["O", 0.1753, 0.3307, 0.6374], ["O", 0.8949, 0.3988, 0.6959], ["O", 0.4955, 0.5078, 0.9637], ["O", 0.6466, 0.583, 0.7674], ["La", 0.732, 0.1605, 0.6751], ["La", 0.4548, 0.7325, 0.8703], ["O", 0.9178, 0.1994, 0.7698], ["O", 0.5914, 0.2996, 0.8345], ["O", 0.473, 0.7406, 0.7572], ["La", 0.3218, 0.9346, 0.668], ["La", 0.4623, 0.07, 0.8636], ["O", 0.9822, 0.9841, 0.9633], ["O", 0.33, 0.9036, 0.7393], ["La", 0.3333, 0.8353, 0.7884], ["O", 0.496, 0.5188, 0.6362], ["La", 0.0592, 0.0997, 0.7952], ["Mg", 0.8306, 0.8317, 0.6532], ["Mg", 0.3386, 0.5154, 0.9446], ["O", 0.165, 0.8629, 0.9653], ["La", 0.8677, 0.6501, 0.7947], ["La", 0.4373, 0.153, 0.7387], ["La", 0.9104, 0.6008, 0.673], ["O", 0.0495, 0.2642, 0.8364], ["La", 0.7164, 0.1992, 0.7956], ["O", 0.9272, 0.9275, 0.8331], ["La", 0.1497, 0.4832, 0.6712], ["O", 0.174, 0.3356, 0.962], ["O", 0.6584, 0.5269, 0.7009], ["O", 0.8349, 0.1594, 0.964], ["O", 0.4627, 0.0839, 0.7896], ["O", 0.3196, 0.1518, 0.6387], ["La", 0.9789, 0.4245, 0.7447], ["O", 0.1049, 0.8322, 0.7915], ["Mg", 0.4933, 0.6863, 0.6538], ["O", 0.7769, 0.2362, 0.8952], ["O", 0.3169, 0.2681, 0.7796], ["O", 0.2664, 0.1152, 0.8395], ["La", 0.2105, 0.747, 0.9326], ["O", 0.9161, 0.6125, 0.7461], ["O", 0.1674, 0.6888, 0.6991], ["O", 0.6699, 0.8365, 0.9629], ["O", 0.9882, 0.9874, 0.6338], ["O", 0.2984, 0.8052, 0.8425], ["O", 0.4728, 0.9835, 0.9652], ["O", 0.3552, 0.1852, 0.9647], ["O", 0.3342, 0.6721, 0.9639], ["O", 0.1942, 0.5551, 0.7799], ["La", 0.5632, 0.3701, 0.9366], ["La", 0.7612, 0.4309, 0.8694], ["O", 0.0229, 0.516, 0.9614], ["O", 0.9153, 0.8297, 0.6914], ["O", 0.3625, 0.5341, 0.8348], ["La", 0.0922, 0.8628, 0.8525], ["La", 0.8498, 0.0637, 0.8637], ["La", 0.2635, 0.3152, 0.868], ["O", 0.8562, 0.168, 0.636], ["O", 0.0598, 0.1802, 0.8992], ["O", 0.0031, 0.5036, 0.6364], ["O", 0.5131, 0.0044, 0.6375], ["La", 0.0767, 0.8547, 0.7316], ["O", 0.3219, 0.6673, 0.6363], ["O", 0.6678, 0.8335, 0.6361], ["O", 0.1424, 0.8203, 0.6364], ["Mg", 0.9226, 0.1033, 0.7327], ["Mg", 0.4137, 0.2151, 0.8092], ["Mg", 0.7106, 0.4842, 0.7382], ["O", 0.3941, 0.2221, 0.8978], ["O", 0.9497, 0.9555, 0.7541]]}, "definitions": "The barrier for holes is the channel's valence edge less the insulator's, and that for electrons is the insulator's conduction edge less the channel's. By our own rule, the glass's valence edge passes over one filled level for every 20 anions, which in oxides usually puts it 0.2 to 0.7 eV under the highest, and with nitrogen can put it further. Its conduction edge passes over up to as many empty levels that are spread over fewer than ten atoms.", "run_times": ["r²SCAN and HSE06 on the channel's crystal (8 atoms): 8 s on 16 vCPUs (Intel Xeon).", "melt, quench and vibrations of the glass with PET-MAD, 6 runs (96 atoms): 672 to 782 s each on 4 vCPUs (Intel Xeon).", "r²SCAN relaxation of the glass in the DFT code, 6 runs (96 atoms): 94 to 1,003 s each on 16 vCPUs (AMD EPYC).", "levels of the glass in the DFT code, once with HSE06 and twice with dielectric-dependent PBE0, 6 runs (96 atoms): 298 to 543 s each on 16 vCPUs (AMD EPYC, Intel Xeon).", "melt and quench of the insulator on the channel with PET-MAD, 10 runs (264 atoms): 1,046 to 1,795 s each on 16 vCPUs (AMD EPYC).", "r²SCAN relaxation of the stack in the DFT code, 10 runs (360 atoms): 270 to 713 s each on 16 vCPUs (AMD EPYC, Intel Xeon)."]}